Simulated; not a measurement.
{"formula": "Cu5FeO8", "space_group": "F-43m", "property": "band gap and magnetic moments under pressure", "method": {"name": "r²SCAN+U (U = 2.5 eV on Fe), from cells of slightly less and more volume with the shape and atoms relaxed, at 0 K", "program": "dft", "known_error": "In our tests of r²SCAN on nine mostly stiff crystals without moments, the gap's dE/d ln V was on average 1.0 eV from the measured one and its dE/dP 7 meV per GPa, though a soft crystal's error per GPa can be many times that, and those tests say nothing of a magnet's slopes."}, "notes": ["The remaining notes are on the crystal's structure and ground state.", "r²SCAN+U can choose the wrong magnetic order, or give one to a crystal that really has none."], "caution": "Some of these results are doubtful; see the notes after them.", "structure": {"cell": {"a": 8.253}, "sites": [["Cu", "4a", 0, 0, 0], ["Cu", "16e", 0.626, 0.626, 0.626], ["Fe", "4c", 0.25, 0.25, 0.25], ["O", "16e", 0.3821, 0.3821, 0.3821], ["O", "16e", 0.8648, 0.8648, 0.8648]], "relaxed_in": "r²SCAN+U (U = 2.5 eV on Fe)", "starting_structure": "a calculated one from the Alexandria database"}, "values": {"gap_slope_with_pressure_meV_per_GPa": 1.8, "gap_slope_with_log_volume_eV": -0.34, "least_direct_gap_slope_with_log_volume_eV": -1.14, "log_moment_slope_with_log_volume": 0.16, "hydrostatic_bulk_modulus_GPa": 191}, "ground_state": {"method": "r²SCAN+U", "program": "dft", "energy_above_hull_meV_per_atom": 11, "band_gap_eV": 0.09, "magnetic_order": "ferrimagnetic"}, "notes_on_the_results": {"notes": ["With 1% less and more volume (steps of 0.01 in ln V), and the shape and atoms relaxed, in the same magnetic order, the pressure changes by +1.95 and −1.86 GPa, which is a bulk modulus of 191 GPa.", "The r²SCAN+U gap changes by +3 meV when squeezed and by −4 meV when stretched, so dE/d ln V is −0.34 eV and dE/dP is 1.8 meV per GPa.", "The least direct gap changes by +11 meV when squeezed and by −12 meV when stretched, so its dE/d ln V is −1.14 eV and its dE/dP is 6.0 meV per GPa.", "The integral of the spin density's size, which is 0.85 μB per atom, changes by −0.16% when squeezed and by +0.16% when stretched, so d ln m/d ln V is 0.16. The net moment doesn't change.", "A slope of under 1 eV in the volume is within the method's error, so even its sign is unsure.", "The remaining notes are on the crystal's structure and ground state.", "The Fe ions lie on a symmetry axis and, by a rough count from the net moment, may have their d level partly filled, and no run started from a Jahn–Teller distortion that alternates from ion to ion. So r²SCAN+U could have missed a gap that needs such a distortion, or an order of the orbitals or charges.", "The crystal has moments on Cu, which has no U, and in our tests on such compounds so narrow a gap in r²SCAN+U was typically a seventh of HSE06's."]}, "run_times": {"this_property": ["r²SCAN+U relaxation in a fixed cell, 3 runs (14 atoms, 9×9×9 k-mesh, spin-polarised): from 16 s (1 step) to 27 s (3 steps) on 16 vCPUs (AMD EPYC), summing to 62 s.", "r²SCAN+U single point with band energies, 3 runs (14 atoms, 9×9×9 k-mesh, spin-polarised): from 20 s to 22 s (both of those: bands at 72 k-points) on 16 vCPUs (AMD EPYC), summing to 63 s.", "Together these used 33 vCPU-minutes."]}}